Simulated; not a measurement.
{"material": "amorphous W₇₁Al₂₉", "nominal_atomic_percent": {"Al": 29.0, "W": 71.0}, "how_its_cells_were_made": "The learned potential PET-MAD-S 1.6 cooled 6 melts of about 99 atoms (starting temperature 3200 to 3500 K) at 35 to 120 K/ps, with its pressure corrected to DFT's, to 45% of their starting temperature, and then to 300 K in a few ps. VASP, in r²SCAN at one k-point, without spin, then relaxed each glass's atoms and volume at 0 K. So fast a quench leaves more disorder than a real glass has, and the composition may really crystallise or unmix.", "remarks": ["Some of these results are doubtful; see the notes after them."], "cells": 5, "density": {"method": "The volume that VASP's r²SCAN gave after the learned potential's quench.", "known_error": "Against 31 measured amorphous metals it was 3% high on average, and its root-mean-square error in a change was 9%.", "g_per_cm3": 14.4}, "resistivity": {"method": "Calculated by the Kubo–Greenwood formula, in r²SCAN without spin, by our plane-wave PAW DFT code, at 500 eV on a shifted 3×3×3 mesh. The formula's delta function is broadened to a half-width of 0.1 eV at 1/e of its height. The cells' conductivities are averaged over the axes and then over the cells. The structure is VASP's relaxed one, with no thermal motion, so the temperature enters only by the Fermi function. Spin–orbit coupling, localisation beyond the cell, and a real sample's impurities, voids and surfaces are left out.", "known_error": "It narrowly missed our bar on 93 measured amorphous metals with under 40% of Mn, Fe and Co. It was about 10% low on average, and the root-mean-square error of the logarithm was 26% (32% among films), against 53% for one constant. By a split made afterwards, the 71 that are based on transition metals give 21% against 28%, with 83% of clearly different pairs in the right order, where our bar is 85%. All ten that measure over 300 µΩ cm came out at 0.4 to 0.7 of that. Only one of the 93 held nitrogen, and none was a boride or phosphide of an early transition metal.", "numerical_tests": "In tests on other cells, a 4×4×4 mesh moved seven resistivities by −2 to +7%. In PBEsol, 200 atoms moved three glasses' by about 1%, and raised a better conductor's by 19%. Our own sum on VASP's matrix elements agreed within 3% in three cells, in r²SCAN and PBEsol.", "cautions": ["Some of these results are doubtful; see the notes after them."], "at_300_k_microohm_cm": 176.0, "its_standard_error_over_the_cells": 3.0, "by_cell_microohm_cm": {"1": 177.0, "2": 186.0, "3": 171.0, "4": 182.0, "5": 167.0}, "at_other_broadenings_microohm_cm": {"0.05 eV": 184.0, "0.2 eV": 171.0, "0.4 eV": 162.0}, "notes_on_the_results": {"cautions": ["In cell 4, Bragg reflections are stronger than in most of our glasses, and such partial order can lower the resistivity.", "In cells 1, 2 and 3, the program found no broadening at which the conductivity is level at 300 K.", "Among the checked alloys that were calculated at 100 to 200 µΩ cm, one constant did as well as this method (22%), so a small difference from another such alloy may not be real."]}}, "thermal_conductivity": {"method": "The electrons' part is from the same Kubo–Greenwood sums, in r²SCAN without spin, by our plane-wave PAW DFT code. The vibrations' part is by the harmonic theory of Allen and Feldman, in r²SCAN without spin, by our plane-wave PAW DFT code. That relaxed the atoms of cells 1 and 2 again, and found the force constants by perturbation theory, at 500 eV and Γ with the levels smeared by 0.2 eV. They were interpolated to 4×4×4 wavevectors, and the theory's delta function was given a standard deviation of 0.49 to 0.53 meV. The structure is frozen at every temperature. Anharmonicity and the long free paths of sound waves are left out.", "known_error": "It failed our check on 17 totals from laboratories, with a root-mean-square error of the logarithm of 44%, against 42% for a guess from one resistivity for all. Without one paper's three Fe–Sn films, whose values are indirect, those are 27 and 39%. By a split made afterwards, the seven non-magnetic ones, all bulk glasses of Zr or Pd, give 9 and 15%, but are too few to judge by. The electrons' part has the resistivity's error. In five non-magnetic glasses the vibrations' part was 0.4 to 0.8 of what the measured total leaves after the Wiedemann–Franz law. Only room temperature was compared.", "total_at_300_k_w_per_m_k": 4.64, "electrons_part_at_300_k_w_per_m_k": 4.17, "their_lorenz_number_v2_per_k2": 2.45e-08, "vibrations_part_at_300_k_w_per_m_k": 0.47, "total_by_temperature_w_per_m_k": {"100 K": 1.78, "150 K": 2.51, "200 K": 3.22, "250 K": 3.93, "300 K": 4.64, "400 K": 6.08, "500 K": 7.54, "600 K": 9.03}}, "thermopower": {"method": "The same Kubo–Greenwood sums, in r²SCAN without spin, by our plane-wave PAW DFT code.", "known_error": "It isn't converged in the mesh or the broadening, and halving or doubling that flipped its sign in about a third of 270 alloys. In three papers' nine glasses, eight of them based on Ca or Ga, its sign was right, and its root-mean-square error was 4 µV/K, against 6 for guessing zero. It didn't follow their changes with composition.", "at_300_k_microvolt_per_k": 1.2, "its_standard_error_over_the_cells": 1.0, "at_other_broadenings_microvolt_per_k": {"0.05 eV": -0.1, "0.2 eV": -0.1}}, "density_of_states": {"method": "Our sums over the same levels, in r²SCAN without spin, by our plane-wave PAW DFT code, each broadened by exp(−x²/s²) with s = 0.15 eV, and counting both spins.", "known_error": "It wasn't checked against measurements. A measured Sommerfeld coefficient is larger than the bare one, by the electrons' coupling to vibrations and spins.", "at_the_fermi_level_per_ev_and_atom": 0.53, "bare_sommerfeld_coefficient_mj_per_k2_and_mole_of_atoms": 1.3, "by_depth_below_the_fermi_level_per_ev_and_atom": {"0.5 eV": 0.63, "1 eV": 0.75, "1.5 eV": 0.85, "2 eV": 0.97, "2.5 eV": 1.05, "3 eV": 1.05, "3.5 eV": 0.85, "4 eV": 0.64, "4.5 eV": 0.58, "5 eV": 0.59, "5.5 eV": 0.48, "6 eV": 0.35, "6.5 eV": 0.27, "7 eV": 0.23, "7.5 eV": 0.19, "8 eV": 0.14}}, "thermodynamics": {"method": "Our harmonic sums over the modes of cells 1 and 2, in r²SCAN without spin, by our plane-wave PAW DFT code, at constant volume and with no part for electrons or spins.", "known_error": "They weren't checked against measurements. They leave out anharmonicity, expansion, the glass transition and the configurational entropy.", "heat_capacity_j_per_g_k": {"100 K": 0.109, "150 K": 0.137, "200 K": 0.153, "250 K": 0.161, "300 K": 0.166, "400 K": 0.172, "500 K": 0.175, "600 K": 0.177}, "vibrational_entropy_at_300_k_j_per_k_and_mole_of_atoms": 33.2, "zero_point_energy_mev_per_atom": 34.2}, "notes_on_the_results": {"remarks": ["2 of the 6 melts showed Bragg peaks at first, and ended amorphous only when cooled again, faster.", "1 of the 6 melts ended with crystallites or stacked layers, and is left out."]}, "run_times": ["r²SCAN ground state and Kubo–Greenwood sums in our DFT code, 5 runs (97 to 103 atoms): 175 to 250 s each on 16 vCPUs (AMD EPYC).", "r²SCAN relaxation, perturbation theory and Allen–Feldman sums in our DFT code, 2 runs (97 to 103 atoms): 589 to 688 s each on 16 vCPUs (AMD EPYC)."]}